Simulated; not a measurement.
{"material": "amorphous SiO₂/largely crystalline HfO₂ with an oxide layer of 75% Al and 25% Ce", "family": "dipole layers between amorphous silica and largely crystalline hafnia", "design": {"dopant": "Al", "codopant": "Ce", "share": 25}, "added_cations_1e14_per_cm2": {"Al": 5.44, "Ce": 1.81}, "method": "Learned potentials made this structure. NEP89 quenched the two films, and PET-MAD relaxed them, and then, with every mass set to 25 u, melted the middle of the stack at 5000 K, held it at 3200 K for 4.5 ps, cooled it to 1400 K in 9 ps and then to 100 K, and relaxed it. r²SCAN at 500 eV (PAW, Γ point, dipole correction) then relaxed it for up to 12 steps, towards 0.12 eV/Å. Atoms tagged 0 stayed where the potentials put them, and those tagged 2 moved as one body. The undoped stacks' and crystalline oxides' values were calculated beforehand in the DFT code, with the same PAW files. A threshold shift is the vacuum step of a blank, which is the same stack with a layer of HfO₂, less this stack's.", "check_against_measurements": "This method missed its check: for six elements, differences between mean shifts were 0.32 V off, where 0.25 was allowed and predicting no change gives 0.44. That supports a large change's direction, and not its size. The other quantities are unchecked. Measured with Al alone, in other stacks: +40 mV for each 10¹⁴/cm² (Suarez-Segovia et al., IEEE Electron Device Letters), and +0.12 V for 0.56 nm of its oxide (Zheng et al., IEEE Transactions on Electron Devices, 2022). No measured shift was compared for Ce.", "limits": "There is no silicon channel, gate metal or fixed charge, and the layer was put at the interface by hand. The potentials have no explicit long-range electrostatics. PET-MAD's energies favour large dipoles more than r²SCAN's do, so it probably exaggerates differences between layers. The slab's free faces can set its gap. The melt's height is fixed by an assumed volume for each oxide, which the added thickness mostly repeats.", "note": "This is one small glass. Its step scatters from glass to glass by 0.6 to 1.2 V, depending on the layer, so only the mean of many is a prediction. A state's shares are as the DFT code divides it among the atoms, and another division would give other shares.", "zero_of_the_shifts": "The blank only adds HfO₂ to HfO₂, which should shift nothing, yet its vacuum step lies 0.26 ± 0.05 V from that of the stack with no layer, for an unknown cause. So the zero of these shifts is unsure by about that much, and those from the blank were mostly more negative than the measured ones. This layer's mean shift is negative from the blank and positive from the stack with no layer, so the calculation doesn't show which way it moves a threshold.", "threshold_shift_of_all_cells_V": {"mean": -0.021, "standard_error": 0.073, "cells": 122, "mean_from_the_stack_with_no_layer": 0.248}, "r2SCAN": {"vacuum_step_hafnia_less_silica_eV": 0.151, "slab_gap_eV": 0.669, "highest_filled_state_shares": {"O": 0.95, "Si": 0.0, "Hf": 0.05, "Ce": 0.0, "Al": 0.0}, "lowest_empty_state_shares": {"O": 0.04, "Si": 0.0, "Hf": 0.0, "Ce": 0.96, "Al": 0.0}, "threshold_shift_V": -2.047, "largest_force_left_eV_per_angstrom": 0.447, "dopants": {"Al": {"effective_coordination_number": 4.4, "oxygen_bond_angstrom": 1.813, "share_of_its_oxygens_on_Si": 0.7, "share_of_its_oxygens_on_Hf": 0.35}, "Ce": {"effective_coordination_number": 4.4, "oxygen_bond_angstrom": 2.209, "share_of_its_oxygens_on_Si": 0.55, "share_of_its_oxygens_on_Hf": 0.36}}, "Si_O_Si_bridges": 36, "oxygens_on_one_Si": 23, "O_O_bonds": 0}, "structure_from_the_learned_potentials": {"cell_angstrom": [10.5, 10.5, 29.0], "elements": "O O O O Si Si O Si Si Si Si O O Si O O O O Si O O O Si O O O Si Si O Si Si Si Si O O O O Si O O O Si O Si O O O O Si O O O O O O Si Si O Si O O O O O Si O O O O Si O O Hf O O O O O O O O O O O O O O Hf O Hf O Hf O O Hf O O O O O Hf Hf O Hf O O O O O Hf O Hf Hf Hf O Hf O Hf O Hf O O O O O O Hf Hf Hf O Hf O O O Hf Hf Hf O O O O Hf Hf O O Ce Al O O O O Al O O Al Al Ce O O Al O O O Al O", "tags": "111001101011111101001001001001000101011101111011100000110100111010100101112111121122211222112212121121212222222112221212121211122212112121121112111111111111111111111", "positions_angstrom": [[2.307, 1.89, 13.918], [8.3, 3.577, 10.646], [3.348, 0.782, 17.966], [1.158, 9.436, 7.527], [10.282, 9.322, 8.333], [5.111, 1.312, 10.641], [2.813, 7.07, 13.352], [3.871, 9.848, 6.841], [9.988, 9.683, 16.426], [7.702, 5.45, 6.793], [3.228, 9.879, 10.065], [5.002, 8.3, 12.549], [0.355, 1.475, 12.388], [7.757, 6.823, 12.127], [4.047, 6.43, 11.074], [1.691, 3.063, 10.699], [6.388, 6.367, 6.593], [10.032, 8.944, 12.732], [8.786, 3.986, 9.186], [4.925, 8.612, 6.671], [10.288, 4.666, 9.343], [4.45, 1.598, 9.163], [5.206, 7.167, 7.354], [10.112, 1.599, 10.08], [5.641, 7.363, 8.919], [8.546, 9.056, 5.753], [7.852, 5.315, 14.826], [4.771, 2.083, 7.649], [7.656, 3.997, 6.058], [1.198, 4.166, 9.73], [1.164, 9.407, 5.915], [3.706, 4.853, 8.249], [9.131, 0.048, 6.156], [4.917, 4.877, 9.355], [3.899, 6.18, 7.314], [6.651, 1.664, 10.862], [9.299, 10.493, 7.786], [0.971, 1.525, 10.909], [5.145, 8.522, 15.132], [4.4, 2.21, 11.821], [9.624, 7.906, 7.873], [9.5, 8.838, 11.228], [6.735, 10.202, 13.808], [5.324, 9.354, 13.783], [2.786, 8.588, 10.966], [0.422, 7.996, 5.507], [2.117, 0.53, 10.404], [6.584, 6.104, 11.146], [5.347, 6.279, 10.119], [3.931, 3.467, 7.418], [6.352, 2.299, 7.517], [4.395, 0.877, 6.606], [0.125, 0.099, 5.45], [2.744, 9.601, 5.656], [4.157, 10.436, 13.656], [2.846, 6.009, 14.606], [9.46, 7.758, 6.237], [8.882, 7.296, 11.042], [7.792, 2.586, 6.864], [8.871, 6.288, 6.017], [4.657, 10.269, 10.741], [7.857, 5.514, 13.145], [7.551, 7.982, 13.169], [8.246, 1.367, 5.874], [3.611, 7.668, 12.058], [8.867, 2.793, 8.075], [3.021, 7.864, 17.952], [2.251, 5.004, 8.948], [7.91, 5.144, 8.398], [2.098, 3.217, 14.842], [3.472, 9.816, 8.429], [10.48, 9.156, 9.932], [2.052, 2.538, 18.25], [5.786, 7.616, 17.621], [1.553, 9.525, 23.548], [4.442, 5.766, 15.159], [0.451, 6.212, 19.136], [7.172, 6.432, 15.812], [3.075, 4.367, 18.258], [6.796, 6.027, 23.55], [3.272, 9.497, 19.918], [8.744, 2.345, 16.213], [1.868, 7.775, 21.731], [9.611, 9.53, 23.498], [9.607, 6.034, 23.505], [8.344, 7.676, 18.018], [7.775, 2.613, 13.074], [5.648, 0.777, 23.119], [4.398, 4.284, 21.538], [8.24, 6.03, 22.028], [9.067, 10.466, 17.624], [4.525, 7.745, 19.389], [4.398, 0.777, 21.533], [7.124, 4.279, 21.735], [7.241, 5.928, 18.11], [7.123, 0.778, 21.734], [8.507, 5.96, 19.902], [4.354, 6.037, 23.496], [3.232, 6.189, 19.867], [0.524, 2.865, 15.159], [5.652, 4.279, 23.122], [4.713, 0.864, 19.444], [7.122, 7.779, 21.737], [4.738, 4.232, 19.377], [1.871, 0.777, 21.73], [9.65, 0.778, 21.544], [9.61, 2.528, 23.499], [6.797, 9.529, 23.55], [1.868, 4.281, 21.725], [2.986, 9.526, 22.014], [4.355, 9.53, 23.488], [9.856, 0.856, 19.426], [1.985, 9.679, 18.319], [0.405, 0.777, 23.125], [9.649, 4.281, 21.545], [5.648, 7.778, 23.123], [0.372, 8.618, 17.357], [0.406, 4.278, 23.126], [0.862, 0.881, 17.999], [0.403, 7.776, 23.129], [8.745, 9.152, 15.521], [1.552, 6.023, 23.549], [5.762, 9.569, 19.387], [1.553, 2.53, 23.542], [8.631, 2.497, 19.846], [5.595, 4.581, 17.379], [8.652, 1.434, 11.568], [2.988, 6.028, 22.017], [8.238, 9.529, 22.027], [4.355, 2.529, 23.487], [9.781, 4.21, 19.391], [6.797, 2.528, 23.546], [6.413, 0.391, 16.966], [0.549, 9.513, 19.755], [8.24, 2.528, 22.025], [9.795, 7.881, 19.404], [2.987, 2.53, 22.012], [3.27, 2.476, 19.914], [0.618, 2.624, 19.709], [9.65, 7.775, 21.544], [5.82, 5.977, 19.596], [2.037, 6.032, 17.958], [7.23, 9.422, 18.016], [4.397, 7.777, 21.535], [5.027, 2.666, 14.379], [6.342, 3.699, 12.417], [3.96, 1.597, 13.466], [8.427, 9.592, 19.863], [3.147, 3.258, 16.081], [2.003, 6.279, 15.936], [9.053, 0.698, 13.765], [0.295, 1.197, 14.208], [8.367, 10.026, 11.148], [8.617, 4.501, 17.751], [9.803, 3.769, 16.342], [5.531, 7.093, 15.914], [7.276, 1.433, 15.285], [9.346, 5.009, 15.212], [0.607, 4.026, 17.588], [4.974, 4.005, 15.737], [5.744, 2.517, 19.335], [6.715, 4.14, 14.922], [0.516, 0.012, 15.492], [8.529, 9.391, 13.748], [2.376, 4.573, 13.963]]}, "structure_after_r2SCAN": {"cell_angstrom": [10.5, 10.5, 29.0], "elements": "O O O O Si Si O Si Si Si Si O O Si O O O O Si O O O Si O O O Si Si O Si Si Si Si O O O O Si O O O Si O Si O O O O Si O O O O O O Si Si O Si O O O O O Si O O O O Si O O Hf O O O O O O O O O O O O O O Hf O Hf O Hf O O Hf O O O O O Hf Hf O Hf O O O O O Hf O Hf Hf Hf O Hf O Hf O Hf O O O O O O Hf Hf Hf O Hf O O O Hf Hf Hf O O O O Hf Hf O O Ce Al O O O O Al O O Al Al Ce O O Al O O O Al O", "tags": "111001101011111101001001001001000101011101111011100000110100111010100101112111121122211222112212121121212222222112221212121211122212112121121112111111111111111111111", "positions_angstrom": [[2.622, 2.223, 13.234], [8.263, 3.604, 10.625], [3.58, 0.714, 17.518], [1.158, 9.436, 7.527], [10.282, 9.322, 8.333], [5.312, 1.21, 10.495], [2.761, 7.208, 13.239], [3.871, 9.848, 6.841], [10.065, 9.641, 16.139], [7.702, 5.45, 6.793], [3.255, 9.937, 10.052], [4.976, 8.31, 12.424], [0.285, 1.484, 12.426], [7.82, 6.796, 11.895], [4.0, 6.432, 11.01], [1.736, 3.132, 10.782], [6.388, 6.367, 6.593], [9.976, 8.759, 12.637], [8.786, 3.986, 9.186], [4.925, 8.612, 6.671], [10.29, 4.63, 9.367], [4.45, 1.598, 9.163], [5.206, 7.167, 7.354], [10.253, 1.63, 10.073], [5.641, 7.363, 8.919], [8.546, 9.056, 5.753], [7.994, 5.376, 14.474], [4.771, 2.083, 7.649], [7.656, 3.997, 6.058], [1.211, 4.188, 9.78], [1.164, 9.407, 5.915], [3.706, 4.853, 8.249], [9.131, 0.048, 6.156], [4.925, 4.862, 9.344], [3.899, 6.18, 7.314], [6.868, 1.49, 10.443], [9.299, 10.493, 7.786], [1.057, 1.588, 11.026], [5.018, 8.436, 15.022], [4.836, 2.134, 11.761], [9.624, 7.906, 7.873], [9.54, 8.76, 11.109], [6.646, 10.084, 13.761], [5.206, 9.305, 13.709], [2.763, 8.612, 10.858], [0.422, 7.996, 5.507], [2.209, 0.604, 10.499], [6.561, 6.062, 11.072], [5.306, 6.281, 10.083], [3.931, 3.467, 7.418], [6.352, 2.299, 7.517], [4.395, 0.877, 6.606], [0.125, 0.099, 5.45], [2.744, 9.601, 5.656], [4.069, 10.416, 13.614], [2.853, 6.078, 14.41], [9.46, 7.758, 6.237], [8.88, 7.271, 10.776], [7.792, 2.586, 6.864], [8.871, 6.288, 6.017], [4.739, 10.22, 10.673], [8.191, 5.495, 12.809], [7.489, 7.887, 12.972], [8.246, 1.367, 5.874], [3.574, 7.712, 11.943], [8.867, 2.793, 8.075], [3.236, 7.774, 17.59], [2.251, 5.004, 8.948], [7.91, 5.144, 8.398], [2.211, 3.266, 14.359], [3.472, 9.816, 8.429], [10.585, 9.142, 9.904], [2.289, 2.456, 17.824], [6.022, 7.56, 17.332], [1.814, 9.448, 23.152], [4.451, 5.753, 14.938], [0.673, 6.12, 18.821], [7.311, 6.459, 15.48], [3.313, 4.284, 17.834], [7.057, 5.95, 23.154], [3.517, 9.457, 19.492], [9.031, 2.225, 15.494], [2.129, 7.698, 21.335], [9.872, 9.453, 23.102], [9.868, 5.957, 23.109], [8.574, 7.588, 17.693], [7.779, 2.476, 12.896], [5.909, 0.7, 22.723], [4.659, 4.207, 21.142], [8.501, 5.953, 21.632], [9.191, 10.501, 17.301], [4.745, 7.684, 19.043], [4.659, 0.7, 21.137], [7.384, 4.202, 21.339], [7.473, 5.851, 17.792], [7.384, 0.701, 21.338], [8.735, 5.845, 19.503], [4.615, 5.96, 23.1], [3.47, 6.089, 19.493], [0.687, 2.888, 14.767], [5.913, 4.202, 22.726], [5.009, 0.78, 18.96], [7.383, 7.702, 21.341], [4.949, 4.143, 19.021], [2.132, 0.7, 21.335], [9.911, 0.702, 21.148], [9.871, 2.451, 23.103], [7.058, 9.452, 23.154], [2.129, 4.204, 21.329], [3.247, 9.449, 21.618], [4.616, 9.453, 23.092], [10.143, 0.796, 19.068], [2.233, 9.609, 17.9], [0.666, 0.7, 22.73], [9.91, 4.204, 21.15], [5.908, 7.701, 22.727], [0.511, 8.594, 16.996], [0.667, 4.2, 22.73], [1.091, 0.803, 17.592], [0.664, 7.699, 22.733], [8.722, 9.081, 15.365], [1.813, 5.946, 23.153], [6.015, 9.438, 19.164], [1.814, 2.454, 23.146], [8.879, 2.4, 19.447], [5.803, 4.521, 16.985], [8.701, 1.306, 11.408], [3.249, 5.951, 21.621], [8.499, 9.452, 21.631], [4.616, 2.452, 23.091], [10.002, 4.099, 19.015], [7.058, 2.451, 23.15], [6.451, 0.394, 16.991], [0.815, 9.438, 19.362], [8.501, 2.451, 21.629], [10.062, 7.808, 19.042], [3.248, 2.453, 21.616], [3.534, 2.387, 19.478], [0.879, 2.548, 19.316], [9.911, 7.698, 21.148], [6.048, 5.884, 19.238], [2.254, 5.948, 17.681], [7.45, 9.311, 17.787], [4.658, 7.7, 21.139], [5.292, 2.47, 14.406], [6.512, 3.732, 12.202], [4.185, 1.576, 13.344], [8.693, 9.489, 19.495], [3.214, 3.229, 15.65], [1.997, 6.302, 15.721], [8.872, 0.514, 13.504], [-0.147, 1.328, 14.198], [8.407, 9.92, 10.976], [8.772, 4.326, 17.377], [9.946, 3.739, 16.003], [5.632, 7.009, 15.67], [7.221, 1.292, 15.154], [9.45, 5.002, 14.926], [0.771, 3.937, 17.22], [5.009, 3.996, 15.458], [5.998, 2.478, 18.946], [6.723, 4.337, 14.405], [0.474, -0.001, 15.138], [8.464, 9.241, 13.597], [2.376, 4.728, 13.656]]}, "run_times": ["melt and quench of 2 cells with the learned potential PET-MAD, 64 runs (165 atoms): 2,062 to 5,563 s each on 4 vCPUs (AMD EPYC, Intel Xeon).", "r²SCAN relaxation, 128 runs (165 atoms): 349 to 7,947 s each on 16 vCPUs (AMD EPYC, Intel Xeon).", "HSE06 single point, 4 runs (165 atoms): 695 to 924 s each on 16 vCPUs (AMD EPYC)."]}